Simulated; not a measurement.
{"formula": "Sr2Zn3Sn5", "space_group": "Ibam", "property": "Mössbauer parameters", "of": {"nucleus": "119Sn"}, "method": {"name": "r²SCAN", "program": "dft", "known_error": "In our tests its isomer shifts missed 27 measured ones by 0.12 mm/s on average, and its splittings were typically a quarter off, and too large for tin(II)."}, "notes": ["The parameters are for atoms at rest. Velocities are for the γ ray of 23.87 keV. The splitting has the sign of eQVzz, for the excited level's tabulated quadrupole moment Q of −132 mb (Stone, IAEA, INDC(NDS)-0833, 2021). A site's number counts its element's sites in the structure's order.", "The isomer shift is against CaSnO₃ or SnO₂, from the density at the nucleus by a straight line that is fitted to the measured shifts of 27 sites. How well it ranks similar crystals hasn't been tested.", "Spin–orbit coupling is left out, which can move the gradients at and beside Sn. In our tests it moved some heavy elements' by next to nothing, and Bi's in Bi₂Se₃ by over half.", "The remaining notes are on the crystal's structure and ground state.", "r²SCAN puts grey tin, the reference for Sn, about 0.1 eV per atom too far below white tin, the metal (against the real difference in Mehl et al., arXiv:2010.07168). So a metal's formation energy can be about 0.1 eV too high for each Sn atom, as our fit to measured intermetallics also finds, with a wide scatter. That changes its energy above the hull only where elemental Sn is a competing phase."], "structure": {"cell": {"a": 11.007, "b": 13.884, "c": 6.841}, "sites": [["Sr", "8j", 0.2423, 0.1258, 0], ["Zn", "4a", 0, 0, 0.25], ["Zn", "8j", 0.1293, 0.3769, 0], ["Sn", "4b", 0.5, 0, 0.25], ["Sn", "8g", 0, 0.258, 0.25], ["Sn", "8j", 0.1332, 0.8871, 0]], "relaxed_in": "r²SCAN", "starting_structure": "a calculated one from the Alexandria database"}, "values": {"sites": {"Sn1": {"isomer_shift_mm_per_s": 2.33, "quadrupole_splitting_mm_per_s": 1.28, "Vzz_1e21_V_per_m2": -15.4, "asymmetry": 0.08, "Vzz_axis": "along a"}, "Sn2": {"isomer_shift_mm_per_s": 2.43, "quadrupole_splitting_mm_per_s": 1.38, "Vzz_1e21_V_per_m2": -16.6, "asymmetry": 0.08, "Vzz_axis": "at 48° to its shortest bond (to Zn)"}, "Sn3": {"isomer_shift_mm_per_s": 1.95, "quadrupole_splitting_mm_per_s": 1.05, "Vzz_1e21_V_per_m2": -11.5, "asymmetry": 0.79, "Vzz_axis": "at 19° to its shortest bond (to Zn)"}}, "mean_isomer_shift_mm_per_s": 2.22}, "ground_state": {"method": "r²SCAN", "program": "dft", "energy_above_hull_meV_per_atom": 57, "magnetic_order": "none"}, "notes_on_the_results": {"notes": ["By Löwdin's projections, Sn1's valence shell holds 1.62 s and 3.13 p electrons, of which the p orbital along the axis of Vzz holds 1.22 electrons, and the two across it 0.95 each on average; Sn2's valence shell holds 1.57 s and 2.86 p electrons, of which the p orbital along the axis of Vzz holds 1.16 electrons, and the two across it 0.85 each on average; Sn3's valence shell holds 1.49 s and 3.28 p electrons, of which the p orbital along the axis of Vzz holds 1.26 electrons, and the two across it 1.01 each on average. These counts move charge from anions to cations, so they compare only between sites with like neighbours, and to about 0.03 electron. In our tests such counts followed large changes of a gradient, but not always those of about 10%. In a few test crystals an s electron was worth about +3.6 mm/s of shift, and a p electron −0.4."]}, "run_times": {"this_property": ["r²SCAN single point with electric field gradients, 2 runs (20 atoms): 11 s (192 k-points) and 21 s (360 k-points) on 16 vCPUs (AMD EPYC).", "r²SCAN single point (20 atoms, 192 k-points): 16 s on 16 vCPUs (AMD EPYC).", "Together these used 13 vCPU-minutes."]}}